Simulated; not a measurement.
{"formula": "Sr2CoO4", "space_group": "I4/mmm", "property": "shifts of the vibrations at Γ with pressure", "method": {"name": "harmonic modes at Γ, from force constants by displacements in r²SCAN+U, in cells with 2% less and more volume, with the shape and atoms relaxed, in the same magnetic order", "program": "The DFT code, with our own scripts for the modes and their slopes", "known_error": "In our only test on a metal, Sb, the slope was nearly twice the measured one, while in 14 insulators without moments, half of 62 measured slopes, all under 10 cm⁻¹ per GPa, were met within 0.4."}, "notes": ["A Grüneisen parameter is −d ln ν/d ln V, and a slope is that times the frequency over the bulk modulus, both at zero pressure and 0 K.", "In our tests, two codes' Grüneisen parameters differed by up to 0.15 for lines above 170 cm⁻¹, and mostly by up to 0.4 for those from 90 to 150, and none under 90 was compared. For a line near 90 cm⁻¹ that pressure softens fast, they were −5.9 and −4.4.", "In our tests on 20 non-magnetic metals in r²SCAN, 1.5 times the k-points along each axis changed the highest line's Grüneisen parameter by 3% or less in 18, and by 10 and 14% in the other two.", "The k-points can move a metal's low modes far: in our tests a denser mesh raised one by half in one metal, and made a large imaginary one real in another.", "Wavevectors q are in the reciprocal axes of the conventional cell.", "The remaining notes are on the crystal's structure and ground state.", "A real form can lie above another if it is made at high pressure or temperature. DFT can also misrank two forms, as r²SCAN puts rutile above anatase, and hcp Co above bcc.", "r²SCAN+U can choose the wrong magnetic order, or give one to a crystal that really has none."], "caution": "Some of these results are doubtful; see the notes after them.", "structure": {"cell": {"a": 3.884, "c": 12.194}, "sites": [["Sr", "4e", 0, 0, 0.3605], ["Co", "2a", 0, 0, 0], ["O", "4c", 0, 0.5, 0], ["O", "4e", 0, 0, 0.155]], "relaxed_in": "r²SCAN+U (U = 2.3 eV on Co)", "starting_structure": "a calculated one from the Materials Project"}, "values": {"highest_mode_slope_cm-1_per_GPa": 9.3, "highest_mode_gruneisen_parameter": 2.02, "least_gruneisen_parameter_of_modes_from_50_cm-1": 0.64, "modes": [{"frequency_cm-1": 124, "symmetry": "Eg", "allowed_in": "Raman", "gruneisen_parameter": 2.1, "slope_cm-1_per_GPa": 2.2, "kinetic_energy_and_motion": "Sr 100%"}, {"frequency_cm-1": 167, "symmetry": "Eu", "allowed_in": "infrared", "gruneisen_parameter": 2.5, "slope_cm-1_per_GPa": 3.5, "kinetic_energy_and_motion": "O 44%, Sr 37%, Co 19%"}, {"frequency_cm-1": 208, "symmetry": "A1g", "allowed_in": "Raman", "gruneisen_parameter": 1.74, "slope_cm-1_per_GPa": 3.1, "kinetic_energy_and_motion": "Sr 99%"}, {"frequency_cm-1": 215, "symmetry": "A2u", "allowed_in": "infrared", "gruneisen_parameter": 2.22, "slope_cm-1_per_GPa": 4.0, "kinetic_energy_and_motion": "Sr 40%, Co 39%, O 21%"}, {"frequency_cm-1": 236, "symmetry": "Eu", "allowed_in": "infrared", "gruneisen_parameter": 1.41, "slope_cm-1_per_GPa": 2.8, "kinetic_energy_and_motion": "O 54%, Co 43%"}, {"frequency_cm-1": 269, "symmetry": "Eg", "allowed_in": "Raman", "gruneisen_parameter": 0.67, "slope_cm-1_per_GPa": 1.5, "kinetic_energy_and_motion": "O 100%"}, {"frequency_cm-1": 329, "symmetry": "Eu", "allowed_in": "infrared", "gruneisen_parameter": 1.52, "slope_cm-1_per_GPa": 4.2, "kinetic_energy_and_motion": "O 83%, Co 16%"}, {"frequency_cm-1": 337, "symmetry": "B2u", "allowed_in": "neither Raman nor infrared", "gruneisen_parameter": 1.0, "slope_cm-1_per_GPa": 2.9, "kinetic_energy_and_motion": "O 100%"}, {"frequency_cm-1": 400, "symmetry": "A2u", "allowed_in": "infrared", "gruneisen_parameter": 0.64, "slope_cm-1_per_GPa": 2.2, "kinetic_energy_and_motion": "O 59%, Co 40%; stretches Co–O"}, {"frequency_cm-1": 476, "symmetry": "A2u", "allowed_in": "infrared", "gruneisen_parameter": 1.29, "slope_cm-1_per_GPa": 5.2, "kinetic_energy_and_motion": "O 98%; stretches Co–O"}, {"frequency_cm-1": 515, "symmetry": "A1g", "allowed_in": "Raman", "gruneisen_parameter": 0.95, "slope_cm-1_per_GPa": 4.2, "kinetic_energy_and_motion": "O 99%; stretches Co–O"}, {"frequency_cm-1": 541, "symmetry": "Eu", "allowed_in": "infrared", "gruneisen_parameter": 2.02, "slope_cm-1_per_GPa": 9.3, "kinetic_energy_and_motion": "O 98%; stretches Co–O"}], "bulk_modulus_GPa": 118, "percent_change_of_axes_for_1_percent_of_volume": {"a": 0.38, "c": 0.25}}, "ground_state": {"method": "r²SCAN+U", "program": "dft", "energy_above_hull_meV_per_atom": 11, "magnetic_order": "ferromagnetic", "kind_of_order_is_decided_in_this_method": false}, "notes_on_the_results": {"notes": ["If it's really a metal, free electrons largely hide the infrared lines.", "Its harmonic spectrum, by frozen waves, has a mode of 266i cm⁻¹ at q = (1/2, 1/2, 0), so the crystal may distort at 0 K, and all of this is for the undistorted structure. r²SCAN can invent an imaginary mode in a magnetic metal: in our test it gave a stable ferromagnet (hcp Co) a large one, in two programs.", "The remaining notes are on the crystal's structure and ground state.", "Another structure of this formula, one from the Materials Project in space group C2/m, lies 11 meV per atom below the crystal.", "The magnetic order is undecided, since the lowest states are too close to rank with confidence.", "The Co ions lie on a symmetry axis and, by a rough count from the net moment, may have their d level partly filled, and no run started from a Jahn–Teller distortion that alternates from ion to ion. So r²SCAN+U could have missed a gap that needs such a distortion, or an order of the orbitals or charges.", "The crystal comes out as a metal with its U, which suits insulators: a U favours moments, and an order of charges or orbitals that would open a gap can be missed."]}, "run_times": {"this_property": ["r²SCAN+U relaxation in a fixed cell, 5 runs (7 atoms, 972 k-points, spin-polarised): from 7 s (2 steps) to 16 s (4 steps) on 16 vCPUs (AMD EPYC), summing to 63 s.", "r²SCAN+U finite-difference Γ-point phonons with their ground state, 3 runs (7 atoms, 972 k-points, spin-polarised): 3.0 to 3.3 min each on 16 vCPUs (AMD EPYC), summing to 9.6 min.", "Together these used 2.8 vCPU-hours."]}}